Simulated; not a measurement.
{"formula": "Ba2Cr3As2O2", "space_group": "I4/mmm", "property": "vacancy", "of": {"defect": "Cr vacancy", "site": ["Cr", "2a", 0, 0, 0], "charge": 0}, "method": {"name": "r²SCAN supercell, relaxed in a fixed cell", "program": "dft", "known_error": "In 25 pure metals the vacancy's energy was 0.3 eV from the measured one on average and up to 1.1 eV off; no alloy or metallic compound was checked, and of magnetic compounds only two oxides, whose O vacancies were 0.3 and 0.9 eV too high."}, "notes": ["It is in an antiferromagnetic supercell of 90 atoms that repeats every 9.1 Å.", "An element's sites are numbered in the order in which the structure lists them.", "The remaining notes are on the crystal's structure and ground state.", "r²SCAN can give a metal moments that are too large, or that the real one lacks, and can choose the wrong order.", "r²SCAN's large moments on Cr made several metals' volumes over 5% too large in our tests.", "r²SCAN puts the magnetic metals Cr, Fe and Co too low in energy beside many of their compounds, so this crystal's energy above the hull may be too high."], "caution": "Some of these results are doubtful; see the notes after them.", "values": {"formation_energy_with_its_atom_put_in_its_element_eV": 1.74, "the_same_with_no_atom_moved_eV": 3.88, "element_as": "antiferromagnetic bcc Cr (space group Im-3m)", "change_of_net_moment_muB": 5.0}, "structure": {"cell": {"a": 4.089, "c": 20.642}, "sites": [["Ba", "4e", 0, 0, 0.4109], ["Cr", "2a", 0, 0, 0], ["Cr", "4d", 0, 0.5, 0.25], ["As", "4e", 0, 0, 0.1768], ["O", "4c", 0, 0.5, 0]], "relaxed_in": "r²SCAN", "starting_structure": "a calculated one from the Open Quantum Materials Database"}, "ground_state": {"method": "r²SCAN", "program": "dft", "energy_above_hull_meV_per_atom": 17, "magnetic_order": "antiferromagnetic"}, "notes_on_the_results": {"notes": ["Of the sites that DFT relaxed, the cheapest is Cr1.", "Relaxing moves the nearest atoms: 4 O by 0.24 Å outwards.", "A learned potential (PET-OMat) gave DFT its first guess, and found no other low minimum by pushing the atoms around this vacancy. A further site was relaxed only with that potential, which puts Cr2 higher, though it can misrank them.", "The crystal lies above a mixture that has elemental Cr, so Cr's chemical potential in it may be above the element's, which would raise the energy by as much."]}, "run_times": {"this_property": ["The learned potential PET-OMat, relaxations of a supercell with a vacancy (89 atoms, 2 defect positions): 68 s on 16 vCPUs (AMD EPYC).", "r²SCAN relaxation in a fixed cell, 2 runs (12 k-points, spin-polarised): 74 s (90 atoms, 5 steps) and 95 s (89 atoms, 6 steps) on 16 vCPUs (AMD EPYC).", "r²SCAN single point, 2 runs (spin-polarised): 52 s (18 atoms, 500 k-points) and 55 s (89 atoms, 12 k-points) on 16 vCPUs (AMD EPYC).", "r²SCAN single point (18 atoms, 60 k-points, spin-polarised): 50 s on 4 vCPUs (Intel Xeon).", "r²SCAN single point (89 atoms, 100 k-points, spin-polarised): 14 min on 32 vCPUs (Intel Xeon).", "Together these used 8.9 vCPU-hours.", "Its runs, timed or not, include those on the perfect crystal, but not any shared ones behind its element's energy."]}}